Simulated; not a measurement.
{"step": "Co(CO)2(NO)* → Co(CO)(NO)* + CO*", "face": "Co(0001)", "about": "Part of a network of reactions for the thermal atomic layer deposition of Co on itself. The slab was cut from the crystal at rev-vdW-DF2's lattice (a = 2.478, c = 4.003 Å), and is 6.0 Å thick, with its lowest 50% of atoms held. It's a magnet in rev-vdW-DF2, with up to 1.7 μB on an atom, and the learned potentials that proposed its structures take no spin. In rev-vdW-DF2's tests of this slab with Cl, CO and an adatom, a finer k-mesh than the energies' moved an energy of adsorption by up to 0.02 eV (1.2%), a wider cell (where the site was the same) by 0.01 eV (0.7%), and more held layers by 0.02 eV (0.9%), where the percentages are of those energies' mean size. r²SCAN+rVV10 makes the clean slab a stronger magnet than rev-vdW-DF2 does (1.80 μB an atom against 1.67), and can stand apart on it: counted from CH₄ and H₂, it puts a C atom 0.67 eV higher, against at most 0.13 on the pure metals without spin.", "method": "Plane-wave PAW DFT in our DFT code. rev-vdW-DF2 made the structures and vibrations, from starts that learned potentials proposed, and r²SCAN+rVV10, optB88-vdW and RPBE are single points on those structures. optB88-vdW is close kin to rev-vdW-DF2, so their agreement shows little, and RPBE has no dispersion, so it binds large fragments too weakly. A star marks what is adsorbed. Each fragment is alone in its cell on a clean face, where a film that grows is crowded and rough. Energies are electronic, with no zero-point energy unless they say so. The slab is Co64, with its lowest 32 atoms held, in a cell of 0.85 nm² by 22.5 Å, with a dipole correction. Its k-mesh is 2×2 shifted for structures and 3×3 shifted for energies, which are extrapolated from a Gaussian smearing of 0.2 eV. Each energy had a search for lower electronic states. rev-vdW-DF2's also tested for a magnet, and the other methods have spin only where it found one. Wavenumbers are with the slab held still, so by the reduced mass the stretch of a bond to one of its atoms is too low, by up to about half where that atom is much the lighter. Reactants and products are each at their lowest found, and apart, from runs that aren't among those timed here. Atoms count as bonded within 1.22 times the sum of their covalent radii plus 0.1 Å, and hollows of different stacking aren't told apart.", "search": "The learned potential PET-MAD began 18 scans and 40 guesses with the bonds half made, and refined the lowest, which it also tried at 24 other places. Another learned potential climbed from 32 copies of the lowest tops. DFT tried 3 of the lowest paths, and a lower one may exist. Moves between sites and conformers are taken to be faster than the step. One calculator jumped between all these structures, which is the likely cause of any warning on its trajectory's energy.", "known_errors": ["Against 15 barriers of small molecules on Ru, Rh, Ir and NiAl, derived from measurements (three are those of functionals that match molecular beams, one of them RPBE), the mean absolute error was 0.41 eV (46% of the mean size) in rev-vdW-DF2, 0.50 (55%) in r²SCAN+rVV10, 0.35 (39%) in optB88-vdW and 0.16 (18%) in RPBE. On average rev-vdW-DF2 put the 7 from the gas 0.56 eV (77%) too low, the 5 splittings on the surface 0.29 eV (31%) too low and the 3 recombinations 0.28 eV (22%) too high. In rev-vdW-DF2, 29 differences between them of over 0.2 eV (0.87 on average) were 58% off, and 86% had the right sign. So rev-vdW-DF2 missed our pass mark (0.2 eV and 25%, with differences under 50% off and 85% right in sign). RPBE met it. Trends between faces are barely tested. No measured case had a halogen, a precursor or a large ligand, or was on Mo or a silicide.", "In all 26 whole reactions that were checked against tabulated enthalpies (of metal halides, carbonyls and RuO₄), all four methods put the way from the gaseous precursor to the film too far uphill, by a mean 1.6 to 1.9 eV a molecule (47% to 57% of the mean size). Their spread doesn't show this error, and how it's shared among the steps is unknown.", "A random 162 steps were searched again on PET-MAD alone, about three times as hard and from another seed. In rev-vdW-DF2 its top was over 0.1 eV lower (about 14% of a typical barrier) in 24, and that much higher in 11. Only 10 of the lower ones were converged saddles that lead to the products, and those were at most 0.5 eV lower.", "As a test of the program alone, VASP made r²SCAN+rVV10 single points on the same structures for 1099 steps of smaller fragments without spin. Its barriers differed from our DFT code's by a mean 0.004 eV (0.6% of their mean size), and by at most 0.03."], "outcome": "The top is a saddle that was converged on DFT's forces, with a negative curvature along its mode. DFT relaxations from its two sides gave the structures before and after it. Those could stop at 0.05 eV/Å, so either may be a shelf and no true minimum.", "reaction_energy_eV": {"rev-vdW-DF2": -0.23, "r²SCAN+rVV10": 0.09, "optB88-vdW": -0.22, "RPBE": -0.21, "range": "0.32 eV, 171% of their mean size (0.32 eV without RPBE)", "signs": "differ"}, "in_rev-vdW-DF2": {"apart": {"Co(CO)2(NO)*": "Co to 3 Co; C to 3 Co; C to 2 Co; N to 3 Co", "Co(CO)(NO)*": "Co to 3 Co; C to 3 Co; N to 3 Co", "CO*": "C to 3 Co"}, "along_the_path": {"before": {"eV_against_the_top_on_the_structures_mesh": -0.05, "parting_Co1–C4_Å": 2.31, "bonded": "Co to 3 Co; C to 3 Co; C to 1 Co; N to 3 Co; O to 1 Co"}, "top": {"eV_against_the_top_on_the_structures_mesh": 0.0, "parting_Co1–C4_Å": 2.25, "bonded": "Co to 3 Co; C to 3 Co; C to 2 Co; N to 3 Co; O to 1 Co"}, "after": {"eV_against_the_top_on_the_structures_mesh": -0.23, "parting_Co1–C4_Å": 3.27, "bonded": "Co to 3 Co; C to 3 Co (×2); N to 3 Co; O to 1 Co"}}, "at_the_top": {"bonds_to_the_slab_Å": {"Co1–Co(s)": [2.33, 2.46, 2.49], "C2–Co(s)": [1.87, 1.97, 1.99], "C4–Co(s)": [1.85, 1.95], "N6–Co(s)": [1.88, 1.97, 2.07], "O7–Co(s)": [2.08]}, "own_bonds_Å": {"Co1–C2": 2.29, "Co1–O3": 1.96, "C2–O3": 1.25, "Co1–C4": 2.25, "C4–O5": 1.21, "Co1–N6": 1.78, "N6–O7": 1.28}, "bader_charge_e": -1.41, "bader_charges_e": {"Co1": 0.74, "C2": 0.36, "O3": -1.07, "C4": 0.51, "O5": -1.07, "N6": -0.4, "O7": -0.48}, "work_function_eV": {"clean": 5.21, "with_it": 5.54}, "d_band_centre_of_the_bonded_atoms_when_clean_eV": -1.39, "moment_of_the_cell_μB": {"clean": 106.89, "with_it": 103.71}, "largest_move_of_a_slab_atom_Å": 0.17, "structure_Å": "Co1 0.00 0.00 1.97; C2 -2.20 -0.01 1.33; O3 -1.88 -0.05 2.54; C4 1.04 -1.94 1.51; O5 0.99 -1.92 2.72; N6 1.43 0.89 1.41; O7 2.38 1.45 2.08; Co(s) 1.56 -0.63 0.17; Co(s) 0.31 1.58 0.08; Co(s) -0.96 -0.67 -0.05; Co(s) -3.43 -0.63 0.07; Co(s) -2.16 1.53 0.08; Co(s) 0.32 -2.79 0.03; Co(s) 2.85 1.55 0.05"}}, "doubts": ["Some of these results are doubtful; see the notes after them."], "notes_on_the_results": {"doubts": ["Co(CO)2(NO)* has a ligand that touches its Co only by another atom than the usual N, which is 2.62 Å away.", "Co(CO)(NO)* has a ligand that touches its Co only by another atom than the usual C, which is 2.45 Å away.", "Co(CO)(NO)* has a ligand that touches its Co only by another atom than the usual N, which is 2.55 Å away."]}, "run_times": ["a search for a fragment's poses with the learned potential PET-MAD (71 atoms): 1,685 s on 16 vCPUs (Intel Xeon).", "a search for a step's saddles with the learned potential PET-MAD (71 atoms): 900 s on 16 vCPUs (AMD EPYC).", "rev-vdW-DF2 search for a saddle and its ends in our DFT code, with the learned potential PET-MAD choosing the steps (71 atoms): 4,248 s on 16 vCPUs (AMD EPYC).", "rev-vdW-DF2 relaxation of a slab in our DFT code (64 atoms): 82 s on 16 vCPUs (Intel Xeon).", "rev-vdW-DF2 single point on a slab in our DFT code, with a search for lower electronic states, 3 runs (64 to 71 atoms): 138 to 294 s each on 16 vCPUs (AMD EPYC, Intel Xeon).", "r²SCAN+rVV10 single point on a slab in our DFT code, with a search for lower electronic states, 2 runs (64 to 71 atoms): 241 to 340 s each on 16 vCPUs (AMD EPYC).", "optB88-vdW single point on a slab in our DFT code, with a search for lower electronic states, 2 runs (64 to 71 atoms): 277 to 366 s each on 16 vCPUs (Intel Xeon).", "RPBE single point on a slab in our DFT code, with a search for lower electronic states, 2 runs (64 to 71 atoms): 124 to 383 s each on 16 vCPUs (AMD EPYC, Intel Xeon).", "searches for saddles and their ends with a learned potential, and not DFT (71 atoms): 22 s on one shared H100.", "rev-vdW-DF2 force constants of an adsorbate by finite differences in our DFT code, 2 runs (71 atoms): 970 to 1,040 s each on 16 vCPUs (Intel Xeon)."]}